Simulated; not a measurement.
{"formula": "NaBa3NbS6", "space_group": "R-3c", "property": "relaxed structure and formation energy", "method": {"name": "r²SCAN+rVV10", "program": "dft"}, "notes": ["A learned potential took the relaxation's first steps, and DFT finished it. No distortion of lower symmetry was looked for, except any that an order of spins or orbitals brings, so the crystal may be unstable against one.", "The hull is built from a list of measured and predicted phases of these elements, in the same method. Most of those were relaxed by a learned potential and then loosely by DFT, which in a few left the potential's cell as it was.", "In our tests the cohesive energies of 22 transition metals missed by 0.4 eV per atom on average, and a compound carries its elements' errors in proportion.", "The formation energy is relative to bcc Na, bcc Ba, bcc Nb and orthorhombic S₈.", "Our list of phases has no other structure of this formula, so none was compared.", "The gap in r²SCAN+rVV10 is typically 20 to 30% too narrow, by our tests."], "values": {"formation_energy_eV_per_atom": -1.952, "energy_above_hull_meV_per_atom": 0, "cohesive_energy_eV_per_atom": 4.96, "band_gap_eV": 1.28, "gap_is_direct": false, "least_direct_gap_eV": 1.29, "density_g_per_cm3": 4.16, "volume_Å3_per_atom": 26.14, "magnetic_order": "none", "dimensions_of_bonding": 3, "is_polar": false, "nearest_neighbours_Å": {"Nb–S": 2.48, "Na–S": 2.88, "Ba–S": 3.16}, "neighbours": {"Na": "6 S at 2.88 Å [distorted NaS₆ trigonal prism]", "Ba": "8 S at 3.16 to 3.32 Å", "Nb": "6 S at 2.48 Å [NbS₆ octahedron]", "S": "1 Nb at 2.48 Å, 1 Na at 2.88 Å and 4 Ba at 3.16 to 3.32 Å"}, "shortest_distances_of_other_pairs_Å": {"Na–Nb": 3.52, "Ba–Nb": 3.94}, "lowest_mixture_of_other_formulas": [{"formula": "NaBaNbS4", "space_group": "P2_1/c", "share_of_atoms": 0.636, "formation_energy_eV_per_atom": -1.62, "structure_is_by_analogy": true}, {"formula": "BaS", "space_group": "Fm-3m", "share_of_atoms": 0.364, "formation_energy_eV_per_atom": -2.448, "structure_is_from": "the Materials Project"}], "energy_above_that_mixture_meV_per_atom": -31}, "structure": {"cell": {"a": 11.896, "c": 14.076}, "sites": [["Na", "6a", 0, 0, 0.25], ["Ba", "18e", 0.3709, 0, 0.25], ["Nb", "6b", 0, 0, 0], ["S", "36f", 0.0244, 0.1796, 0.3966]], "relaxed_in": "r²SCAN+rVV10", "before_relaxation": {"source": "a guess, made by putting other elements into another crystal's structure, and relaxing or resizing it with learned potentials", "space_group": "R-3c", "cell": {"a": 11.933, "c": 14.176}, "sites": [["Na", "6a", 0, 0, 0.25], ["Ba", "18e", 0.3722, 0, 0.25], ["Nb", "6b", 0, 0, 0], ["S", "36f", 0.0249, 0.1799, 0.3967]]}}, "notes_on_the_results": {"notes": ["Through its 6 S, Na shares faces with 2 Nb, edges with 9 Ba, and corners with 6 Ba. Through its 8 S, Ba shares faces with 4 Ba and 2 Nb, edges with 3 Na and 4 Ba, and corners with 2 Na, 4 Ba and 2 Nb. Through its 6 S, Nb shares faces with 2 Na and 6 Ba, and corners with 6 Ba.", "The relaxed crystal is itself among the listed phases, one built by analogy with a form of NaBa₃NbO₆.", "No moments survive from a start with parallel spins.", "The band gap is indirect, from the zone-boundary point k = (0.5, 0.5, 0) to Γ. The least direct gap lies at Γ. Here k is in the reciprocal axes of the conventional cell."], "on_the_method": {"known_error": "On compounds with a large volume per atom in our tests, it missed measured formation enthalpies by 0.06 eV per atom and volumes by 1.7% on average. Its competing phases and elements may have used any of our builds. Put on one zero, their energies agreed within 0.13 meV per atom in nine of ten, but about one magnetic run in fifty ended in another state."}}, "run_times": {"relaxation_and_ground_state": ["The learned potential PET-MAD, first guess at the structure, which DFT may not use (22 atoms): 13 s on 4 vCPUs (AMD EPYC).", "r²SCAN+rVV10 single point, 2 runs (22 atoms): 13 s (3×3×3 k-mesh, spin-polarised) and 14 s (80 k-points) on 16 vCPUs (Intel Xeon).", "r²SCAN+rVV10 relaxation (22 atoms, 3×3×3 k-mesh, 5 steps): 12 s on 16 vCPUs (Intel Xeon).", "r²SCAN+rVV10 single point with band energies, 2 runs (22 atoms, 3×3×3 k-mesh): 7 s (bands at 9 k-points) and 10 s (bands at 27 k-points) on 16 vCPUs.", "Together these used 16 vCPU-minutes."]}}